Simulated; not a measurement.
{"formula": "Sr4CaAl9", "space_group": "R-3m", "property": "relaxed structure and formation energy", "method": {"name": "r²SCAN", "program": "dft", "known_error": "On alloys and other crystals with few anions or none in our tests, it missed measured formation enthalpies by 0.05 eV per atom and volumes by 1.5% on average. Its competing phases and elements may have used any of our builds. Put on one zero, their energies agreed within 0.13 meV per atom in nine of ten, but about one magnetic run in fifty ended in another state."}, "notes": ["A learned potential took the relaxation's first steps, and DFT finished it. No distortion of lower symmetry was looked for, except any that an order of spins or orbitals brings, so the crystal may be unstable against one.", "The hull is built from a list of measured and predicted phases of these elements, in the same method. Most of those were relaxed by a learned potential and then loosely by DFT, which in a few left the potential's cell as it was.", "The states at the Fermi level are averaged over about 0.1 eV.", "A label such as Sr1 counts that element's sites, in the structure's order.", "The formation energy is relative to fcc Sr (ferromagnetic in r²SCAN, unlike the real metal; the moments lower that metal by about 8 meV per Sr atom), fcc Ca and fcc Al.", "Our list of phases has no other structure of this formula, so none was compared."], "structure": {"cell": {"a": 5.819, "c": 35.568}, "sites": [["Sr", "6c", 0, 0, 0.1837], ["Sr", "6c", 0, 0, 0.2843], ["Ca", "3a", 0, 0, 0], ["Al", "3b", 0, 0, 0.5], ["Al", "6c", 0, 0, 0.3755], ["Al", "18h", 0.1635, 0.8365, 0.1006]], "relaxed_in": "r²SCAN", "before_relaxation": {"source": "a calculated one, made by putting other elements into a structure from the Materials Project or the Crystallography Open Database and relaxing it with the learned potential PET-OMat", "space_group": "R-3m", "cell": {"a": 5.856, "c": 35.397}, "sites": [["Sr", "6c", 0, 0, 0.1837], ["Sr", "6c", 0, 0, 0.2835], ["Ca", "3a", 0, 0, 0], ["Al", "3b", 0, 0, 0.5], ["Al", "6c", 0, 0, 0.3755], ["Al", "18h", 0.1624, 0.8376, 0.1004]]}}, "values": {"formation_energy_eV_per_atom": -0.282, "energy_above_hull_meV_per_atom": 28, "cohesive_energy_eV_per_atom": 3.25, "band_gap_eV": 0.0, "states_at_fermi_level_per_eV_per_atom": 0.43, "unenhanced_sommerfeld_coefficient_mJ_per_K2_per_mol_of_atoms": 1.02, "density_g_per_cm3": 3.02, "volume_Å3_per_atom": 24.84, "magnetic_order": "none", "dimensions_of_bonding": 3, "is_polar": false, "nearest_neighbours_Å": {"Al–Al": 2.69, "Sr–Al": 3.24, "Ca–Al": 3.68}, "neighbours": {"Sr1": "12 Al (3 at 3.38, 6 at 3.39 and 3 at 3.41 Å) and 4 Sr (3 at 3.57 and 1 at 3.58 Å)", "Sr2": "10 Al (1 at 3.24, 3 at 3.37 and 6 at 3.44 Å), 1 Sr at 3.58 Å and 3 Ca at 3.78 Å", "Ca": "6 Al at 3.68 Å and 6 Sr at 3.78 Å", "Al1": "6 Al at 2.91 Å and 6 Sr at 3.41 Å [icosahedron]", "Al2": "3 Al at 2.69 Å, 4 Sr (1 at 3.24 and 3 at 3.37 Å) and 3 Ca at 3.68 Å", "Al3": "6 Al at 2.69 to 2.97 Å and 5 Sr (1 at 3.38, 2 at 3.39 and 2 at 3.44 Å)"}, "lowest_mixture_of_other_formulas": [{"formula": "SrAl2", "space_group": "Imma", "share_of_atoms": 0.482, "formation_energy_eV_per_atom": -0.3, "structure_is_from": "the Materials Project"}, {"formula": "Sr7Al10", "space_group": "R-3m", "share_of_atoms": 0.304, "formation_energy_eV_per_atom": -0.29, "structure_is_by_analogy": true}, {"formula": "CaAl2", "space_group": "Fd-3m", "share_of_atoms": 0.214, "formation_energy_eV_per_atom": -0.363, "structure_is_from": "the Materials Project"}], "energy_above_that_mixture_meV_per_atom": 28}, "notes_on_the_results": {"notes": ["No moments survive from a start with parallel spins."]}, "run_times": {"relaxation_and_ground_state": ["The learned potential PET-MAD, first guess at the structure, which DFT may not use (14 atoms): 12 s on 4 vCPUs (Intel Xeon).", "r²SCAN single point, 3 runs (14 atoms): from 4 s (100 k-points, light settings) to 39 s (32 k-points, spin-polarised) on 4 vCPUs, summing to 52 s.", "r²SCAN single point (14 atoms, 338 k-points): 8 s on 16 vCPUs (Intel Xeon).", "r²SCAN relaxation (14 atoms, 196 k-points, 5 steps): 16 s on 4 vCPUs (AMD EPYC 9R45).", "r²SCAN single point with band energies (14 atoms, 196 k-points, bands at 94 k-points): 46 s on 4 vCPUs (Intel Xeon Platinum 8259CL).", "Together these used 11 vCPU-minutes."]}}